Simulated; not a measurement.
{"formula": "MgGeSe3", "space_group": "P2_1/m", "property": "phonon spectrum", "method": {"name": "harmonic phonons by finite displacements in r²SCAN+rVV10", "program": "Our DFT code for the forces and phonopy 4.13 for the interpolation, with our own scripts for the force constants and sums", "known_error": "In our tests of r²SCAN, 11 of 136 crystals with a measured structure had an imaginary mode, and in 7 crystals whose lowest mode was at 20i to 73i cm⁻¹, VASP's lay within 9 cm⁻¹ of it."}, "notes": ["The force constants are from frozen waves at 8 distinct wavevectors, on a superlattice that is at least 7 Å across.", "The LO–TO splitting is from Born charges and ε∞ found by perturbation theory in our DFT code with r²SCAN.", "The optical frequencies at Γ are without the shift of the longitudinal modes.", "The zone's boundary is listed only where a wave doubles the cell.", "The dispersion's lines are in the reciprocal axes of the conventional cell, and run from Γ up to the wave that doubles the primitive cell. A point with * is interpolated, which is least sure for the lowest branches, and can make a real mode imaginary. At ζ = 0 the longitudinal modes have their shift for that direction. On a superlattice under 10 Å across, a low mode with * can be off by half or more, as one was in our test of HfVGe.", "A negative frequency is an imaginary one.", "Wavevectors q are in the reciprocal axes of the conventional cell."], "caution": "Some of these results are doubtful; see the notes after them.", "structure": {"cell": {"a": 6.377, "b": 3.78, "c": 10.915, "beta": 99.06}, "sites": [["Mg", "2e", 0.0984, 0.25, 0.1711], ["Ge", "2e", 0.3198, 0.25, 0.7376], ["Se", "2e", 0.1869, 0.25, 0.9267], ["Se", "2e", 0.6673, 0.25, 0.7076], ["Se", "2e", 0.8654, 0.25, 0.3724]], "relaxed_in": "r²SCAN+rVV10", "starting_structure": "a calculated one from the Alexandria database"}, "values": {"has_imaginary_modes": true, "most_imaginary_frequency_cm-1": -22, "most_imaginary_at": "q = (0, 0, 1/2)", "highest_frequency_cm-1": 343, "optical_frequencies_at_gamma_cm-1": [-18, 28, 64, 67, 69, 78, 86, 90, 92, 98, 99, 132, 146, 171, 190, 204, 205, 209, 217, 249, 252, 256, 260, 290, 300, 328, 332], "highest_longitudinal_frequency_at_gamma_cm-1": 343, "frequencies_at_zone_boundary_cm-1": {"q = (0, 0, 1/2)": [-22, 16, 19, 20, 28, 60, 62, 69, 78, 89, 91, 91, 96, 101, 131, 146, 171, 195, 204, 209, 212, 216, 249, 251, 256, 261, 302, 310, 328, 338], "q = (1/2, 0, 0)": [-18, 28, 39, 40, 47, 58, 63, 71, 81, 89, 94, 99, 108, 113, 133, 137, 166, 193, 203, 208, 213, 217, 248, 250, 266, 275, 294, 310, 327, 342], "q = (1/2, 0, 1/2)": [-18, 33, 35, 41, 49, 57, 63, 68, 85, 88, 94, 99, 105, 114, 133, 138, 165, 193, 203, 208, 215, 217, 248, 250, 268, 273, 294, 309, 331, 338], "q = (0, 1/2, 1/2)": [56, 56, 76, 76, 85, 85, 103, 103, 109, 109, 119, 119, 121, 121, 156, 156, 167, 167, 203, 203, 234, 234, 240, 240, 247, 247, 294, 294, 310, 310], "q = (0, 1/2, 0)": [57, 57, 75, 75, 86, 86, 102, 102, 110, 110, 119, 119, 121, 121, 156, 156, 166, 166, 204, 204, 235, 235, 239, 239, 247, 247, 294, 294, 310, 310], "q = (1/2, 1/2, 1/2)": [61, 61, 80, 80, 86, 86, 90, 90, 96, 96, 111, 111, 132, 132, 144, 144, 169, 169, 208, 208, 230, 230, 241, 241, 257, 257, 276, 276, 328, 328], "q = (1/2, 1/2, 0)": [62, 62, 80, 80, 87, 87, 89, 89, 95, 95, 111, 111, 133, 133, 144, 144, 169, 169, 208, 208, 230, 230, 241, 241, 259, 259, 276, 276, 327, 327]}, "dispersion_cm-1": {"(ζ, 0, 0)": {"ζ = 0": [-18, 0, 0, 0, 28, 64, 67, 69, 78, 86, 90, 92, 98, 99, 132, 151, 171, 192, 204, 209, 212, 217, 249, 252, 260, 270, 300, 309, 328, 341], "ζ = 1/6*": [-19, 8, 20, 31, 34, 62, 66, 70, 71, 83, 91, 94, 103, 109, 129, 148, 171, 193, 204, 209, 211, 217, 248, 251, 263, 271, 301, 307, 328, 341], "ζ = 1/4*": [-18, 16, 28, 36, 44, 61, 65, 67, 73, 81, 92, 96, 108, 113, 127, 146, 170, 194, 203, 208, 211, 217, 248, 251, 265, 272, 299, 306, 328, 341], "ζ = 1/2": [-18, 28, 39, 40, 47, 58, 63, 71, 81, 89, 94, 99, 108, 113, 133, 137, 166, 193, 203, 208, 213, 217, 248, 250, 266, 275, 294, 310, 327, 342]}, "(0, ζ, 0)": {"ζ = 0": [-18, 0, 0, 0, 28, 64, 68, 69, 78, 86, 90, 92, 98, 99, 132, 146, 171, 190, 205, 209, 217, 219, 252, 256, 260, 287, 290, 300, 328, 332], "ζ = 1/12*": [-21, 15, 25, 31, 34, 67, 72, 75, 81, 83, 87, 93, 105, 106, 130, 145, 170, 188, 203, 215, 215, 222, 252, 259, 259, 286, 287, 298, 327, 330], "ζ = 1/4*": [26, 43, 46, 65, 66, 69, 82, 85, 92, 94, 111, 119, 124, 127, 134, 140, 166, 180, 200, 208, 228, 230, 244, 249, 268, 269, 280, 295, 318, 320], "ζ = 1/2": [57, 57, 75, 75, 86, 86, 102, 102, 110, 110, 119, 119, 121, 121, 156, 156, 166, 166, 204, 204, 235, 235, 239, 239, 247, 247, 294, 294, 310, 310]}, "(0, 0, ζ)": {"ζ = 0": [-18, 0, 0, 0, 28, 64, 67, 69, 78, 86, 90, 92, 98, 99, 132, 146, 171, 195, 204, 209, 211, 217, 249, 252, 257, 260, 300, 312, 328, 337], "ζ = 1/4*": [-20, 9, 14, 18, 26, 62, 66, 68, 78, 88, 90, 91, 96, 100, 131, 146, 171, 195, 204, 209, 212, 217, 249, 251, 256, 260, 301, 311, 328, 337], "ζ = 1/2": [-22, 16, 19, 20, 28, 60, 62, 69, 78, 89, 91, 91, 96, 101, 131, 146, 171, 195, 204, 209, 212, 216, 249, 251, 256, 261, 302, 310, 328, 338]}}, "density_of_states": {"bin_width_cm-1": 20, "percent_of_modes": [1, 4, 6, 11, 11, 9, 8, 3, 5, 2, 8, 5, 9, 6, 4, 2, 5, 0], "percent_imaginary": 0.8}, "mean_frequency_cm-1": null, "zero_point_energy_meV_per_atom": null, "vibrational_entropy_J_per_K_mol_atoms": null, "isochoric_heat_capacity_J_per_K_mol_atoms": null}, "ground_state": {"method": "r²SCAN+rVV10", "program": "our DFT code", "energy_above_hull_meV_per_atom": 92, "magnetic_order": "none"}, "notes_on_the_results": {"notes": ["There are imaginary modes at 4 of the 8 wavevectors that were calculated. The lowest calculated mode is 22i cm⁻¹ at q = (0, 0, 1/2). It has 81% of its kinetic energy on Se and 10% on Mg, and moves the atoms mostly along b. Se moves furthest. So the crystal would probably distort at 0 K, unless zero-point motion prevents it. Heat can make such a structure stable, which harmonic phonons can't show.", "The sums over the modes don't count as values, since they need every mode to be real. With every imaginary mode, which is 0.8% of all, taken as a real one of the same size, the sums over the zone give a mean frequency of 163 cm⁻¹, a zero-point energy of 30.2 meV per atom, and at 298 K an entropy of 36.6 and a heat capacity of 23.4 J/(K·mol of atoms). The lowest gap in the spectrum runs from 156 to 163 cm⁻¹.", "The remaining notes are on the crystal's structure and ground state.", "At its size, the gap in r²SCAN+rVV10 is typically 20 to 40% too narrow, by our tests, and can be under half the real one."]}, "run_times": {"this_property": ["Our DFT code, r²SCAN+rVV10 single point, 83 runs: from 16 s (10 atoms, 240 k-points) to 1.8 min (20 atoms, 120 k-points) on 16 vCPUs, summing to 62 min.", "Our DFT code, r²SCAN DFPT permittivity and Born charges with their ground state (10 atoms, 80 k-points, 180-point k-mesh for the density and further k-points of its own for the field's response): 73 s on 16 vCPUs (Intel Xeon).", "phonopy, phonon spectrum and thermal properties from given force constants (10 atoms): 2 s on 4 vCPUs (AMD EPYC).", "phonopy, phonon density of states from given force constants (10 atoms): 1 s on 4 vCPUs (AMD EPYC).", "phonopy, phonon dispersion from given force constants (10 atoms): 1 s on 4 vCPUs (AMD EPYC).", "Together these used 17 vCPU-hours."]}}